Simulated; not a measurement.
{"formula": "VRhPd", "space_group": "Cmcm", "property": "relaxed structure and formation energy", "method": {"name": "r²SCAN", "program": "dft", "known_error": "On magnetic metals in our tests, it missed measured formation enthalpies by 0.08 eV per atom and volumes by 2% on average. Its competing phases and elements may have used any of our builds. Put on one zero, their energies agreed within 0.13 meV per atom in nine of ten, but about one magnetic run in fifty ended in another state."}, "notes": ["A learned potential took the relaxation's first steps, and DFT finished it. No distortion of lower symmetry was looked for, except any that an order of spins or orbitals brings, so the crystal may be unstable against one.", "The hull is built from a list of measured and predicted phases of these elements, in the same method. Most of those were relaxed by a learned potential and then loosely by DFT, which in a few left the potential's cell as it was.", "In our tests the cohesive energies of 22 transition metals missed by 0.4 eV per atom on average, and a compound carries its elements' errors in proportion.", "The states at the Fermi level are averaged over about 0.1 eV.", "The formation energy is relative to bcc V, fcc Rh and fcc Pd (ferromagnetic in r²SCAN, unlike the real metal; the moments lower that metal by about 10 meV per Pd atom).", "Our list of phases has no other structure of this formula, so none was compared.", "r²SCAN can give a metal moments that are too large, or that the real one lacks, and can choose the wrong order."], "values": {"formation_energy_eV_per_atom": -0.338, "energy_above_hull_meV_per_atom": 34, "cohesive_energy_eV_per_atom": 5.08, "band_gap_eV": 0.0, "states_at_fermi_level_per_eV_per_atom": 0.68, "unenhanced_sommerfeld_coefficient_mJ_per_K2_per_mol_of_atoms": 1.61, "density_g_per_cm3": 10.37, "volume_Å3_per_atom": 13.89, "magnetic_order": "antiferromagnetic", "kind_of_order_is_decided_in_this_method": true, "net_moment_μB_per_formula_unit": 0.0, "dimensions_of_bonding": 3, "is_polar": false, "nearest_neighbours_Å": {"V–Rh": 2.62, "Pd–Pd": 2.64}, "neighbours": {"V": "6 Rh (2 at 2.62 and 4 at 2.65 Å), 4 Pd (2 at 2.71 and 2 at 2.77 Å) and 2 V at 2.78 Å [anticuboctahedron]", "Rh": "6 V (2 at 2.62 and 4 at 2.65 Å), 4 Rh (2 at 2.68 and 2 at 2.78 Å) and 2 Pd at 2.75 Å [anticuboctahedron]", "Pd": "6 Pd (4 at 2.64 and 2 at 2.78 Å), 4 V (2 at 2.71 and 2 at 2.77 Å) and 2 Rh at 2.75 Å [anticuboctahedron]"}, "lowest_mixture_of_other_formulas": [{"formula": "VPd2", "space_group": "Immm", "share_of_atoms": 0.5, "formation_energy_eV_per_atom": -0.314, "structure_is_from": "the Materials Project"}, {"formula": "VRh3", "space_group": "P6_3/mmc", "share_of_atoms": 0.333, "formation_energy_eV_per_atom": -0.424, "structure_is_from": "the Materials Project"}, {"formula": "VRh", "space_group": "Cmmm", "share_of_atoms": 0.167, "formation_energy_eV_per_atom": -0.442, "structure_is_from": "the Materials Project"}], "energy_above_that_mixture_meV_per_atom": 34}, "structure": {"cell": {"a": 2.783, "b": 13.829, "c": 4.331}, "sites": [["V", "4c", 0, 0.1034, 0.25], ["Rh", "4c", 0, 0.443, 0.25], ["Pd", "4c", 0, 0.7715, 0.25]], "relaxed_in": "r²SCAN", "before_relaxation": {"source": "a calculated one from the Alexandria database", "space_group": "Cmcm", "cell": {"a": 2.769, "b": 14.023, "c": 4.381}, "sites": [["V", "4c", 0, 0.1046, 0.25], ["Rh", "4c", 0, 0.4437, 0.25], ["Pd", "4c", 0, 0.7736, 0.25]]}}, "notes_on_the_results": {"notes": ["The VRh₃ in the mixture lies 9 meV per atom below a measured form, which is in space group Pm-3m (COD 1523066)."]}, "run_times": {"relaxation_and_ground_state": ["The learned potential PET-OMat, first guess at the structure, which DFT may not use (6 atoms): 15 s on 4 vCPUs (AMD EPYC).", "r²SCAN single point, 9 runs (6 atoms): from 9 s (560 k-points, light settings) to 36 s (1,080 k-points, spin-polarised) on 4 vCPUs (AMD EPYC), summing to 2.8 min.", "r²SCAN single point, 9 runs (spin-polarised): from 12 s (12 atoms, 280 k-points, light settings) to 2.1 min (24 atoms, 384 k-points) on 16 vCPUs (AMD EPYC), summing to 5.4 min.", "r²SCAN relaxation, 4 runs (spin-polarised): from 14 s (6 atoms, 450 k-points, 6 steps) to 2.0 min (24 atoms, 120 k-points, 6 steps) on 16 vCPUs (AMD EPYC), summing to 3.2 min.", "r²SCAN single point, 2 runs (12 atoms, 280 k-points, spin-polarised, light settings): 36 to 42 s each on 16 vCPUs (AMD EPYC).", "r²SCAN single point with band energies (12 atoms, 768 k-points, bands at 247 k-points, spin-polarised): 35 s on 16 vCPUs (AMD EPYC).", "Together these used 3.0 vCPU-hours."]}}